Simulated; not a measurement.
{"formula": "Ag5Al2", "space_group": "C2/m", "property": "orbital make-up of the electronic states", "method": {"name": "r²SCAN, with Löwdin's projections of the states", "program": "our DFT code", "known_error": "In our tests on 61 crystals, our DFT code and VASP agreed within 0.05 eV on a centre and 1 point on a share nine times in ten, but another choice of orbitals often changes a share by 10 to 60% of itself, and typically moves a centre by 0.1 eV, or by 0.3 for an early metal's d and 0.7 for a metal's p."}, "notes": ["Our DFT code projects the states on free atoms' orbitals, made orthogonal by Löwdin's method, and our own script averages over energy, so counts and shares are approximate.", "A shell's centre is the mean energy of the middle 80% of its filled states, over all its element's atoms, and its marks are the means around their 10% and 90% points. Its count includes its share of the bonds, so a formally empty shell has one too.", "Energies are from the Fermi level, and states are counted down to −12 eV, or −17 for Al 3p. A shell may have gaps between its marks, so its centre is a mean and needn't be a level. Weight in a distant band can pull a mark far out, and the centre too.", "Densities of states are of both spins, and are converged to about 5%, except beside narrow peaks and in dips. Those at the Fermi level are averaged over about 0.1 eV, so beside a steep edge they take in its tail.", "The rest of the states lies in shells that aren't named, such as most elements' outer s, or in no orbital, as between the atoms. Most metals' empty p shells aren't projected on, so their neighbours' counts and shares take in part of that weight."], "caution": "The crystal's structure or ground state is in some doubt; see the notes after the results.", "values": {"filled_shells": {"Ag 4d": {"electrons_per_atom": 9.8, "centre_eV": -5.37, "lower_mark_eV": -6.7, "upper_mark_eV": -4.0}, "Al 3p": {"electrons_per_atom": 2.6, "centre_eV": -3.67, "lower_mark_eV": -7.2, "upper_mark_eV": -0.6}}, "states_at_the_fermi_level_per_eV_per_atom": 0.26, "mean_states_per_eV_per_atom_in_ranges_from_the_fermi_level": {"−1.5 to 0 eV": 0.28, "−0.3 to 0 eV": 0.27, "0 to 0.3 eV": 0.26, "0 to 1.5 eV": 0.24}, "shares_at_the_fermi_level_percent": {"Al 3p": 47, "Ag 4d": 14, "the rest": 39}, "states_at_the_fermi_level_per_eV_per_atom_of_its_element": {"Ag 4d": 0.05, "Al 3p": 0.43}}, "structure": {"cell": {"a": 8.767, "b": 4.143, "c": 6.509, "beta": 100.75}, "sites": [["Ag", "2a", 0, 0, 0], ["Ag", "4i", 0.145, 0, 0.4315], ["Ag", "4i", 0.4274, 0, 0.2705], ["Al", "4i", 0.2816, 0, 0.8485]], "relaxed_in": "r²SCAN", "starting_structure": "a calculated one from the Alexandria database"}, "ground_state": {"method": "r²SCAN", "program": "our DFT code", "energy_above_hull_meV_per_atom": 29, "magnetic_order": "none"}, "notes_on_the_results": {"notes": ["Within 1.5 eV of the Fermi level the density of states, per eV and atom and averaged over about 0.1 eV, is highest (0.30) at −0.70 eV. Within 1.5 eV of the Fermi level it is lowest (0.20) at +0.90 eV.", "The remaining notes are on the crystal's structure and ground state.", "Another structure of this formula, one from Alexandria in space group C2/c, lies 8 meV per atom below the crystal."]}, "run_times": {"this_property": ["Our DFT code, r²SCAN single point with density of states (7 atoms, 600 k-points, 3,564-point k-mesh for the density of states): 26 s on 16 vCPUs (AMD EPYC)."]}}